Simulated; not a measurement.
{"formula": "MnFeB2", "space_group": "Pmn2_1", "property": "Bader charges", "method": {"name": "r²SCAN, with Bader's analysis of the density", "program": "our DFT code", "known_error": "In our tests on over 100 crystals, our DFT code's and VASP's mean charges of an element differed by 0.01 e in the median, and by about 0.3 e at most, in perchlorates, where our DFT code's match a calculation with all the electrons."}, "notes": ["A Bader charge is not an oxidation state: in a salt it's usually smaller, and in an alloy it also counts how the atoms share the space.", "Our own script averages the atoms' charges, and gives any maximum of the density on a bond between two like atoms of a non-metal or metalloid to those atoms.", "Electrons between the atoms, as in an electride, count as an atom's unless the density has a maximum there.", "The remaining notes are on the crystal's structure and ground state.", "r²SCAN puts the magnetic metals Cr, Fe and Co too low in energy beside many of their compounds, so one that has been made can seem unstable, most of all where that element is among its competing phases.", "r²SCAN can give a metal moments that are too large, or that the real one lacks, and can choose the wrong order."], "values": {"mean_charges_e": {"Mn": 0.73, "Fe": 0.53, "B": -0.63}, "mean_basin_volumes_Å3": {"Mn": 8.8, "Fe": 9.0, "B": 7.6}}, "structure": {"cell": {"a": 2.935, "b": 5.494, "c": 4.088}, "sites": [["Mn", "2a", 0, 0.0756, 0], ["Fe", "2a", 0, 0.5716, 0.2569], ["B", "2a", 0, 0.2158, 0.495], ["B", "2a", 0, 0.7153, 0.7648]], "relaxed_in": "r²SCAN", "starting_structure": "a calculated one from the Open Quantum Materials Database"}, "ground_state": {"method": "r²SCAN", "program": "our DFT code", "energy_above_hull_meV_per_atom": 22, "magnetic_order": "ferromagnetic"}, "notes_on_the_results": {"notes": ["The remaining notes are on the crystal's structure and ground state.", "The crystal lies 22 meV per atom above another structure of this formula, one from our own calculations in space group Amm2."]}, "run_times": {"this_property": ["Our DFT code, r²SCAN single point with Bader charges (8 atoms, 1,296 k-points, spin-polarised): 39 s on 16 vCPUs (Intel Xeon)."]}}